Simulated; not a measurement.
{"film": "amorphous Na₂Si₂O₅", "guest": "Nb", "charge": "+2", "method": "Plane-wave PAW DFT in our DFT code, at Γ, in fixed periodic cells with one added atom of the guest. Many starts were proposed by a learned potential, and r²SCAN found every structure here, with a cutoff of 330 eV, coarse grids and a held total spin. Energies are single points at those structures, with a free spin and the program's search for lower electronic states, in r²SCAN, r²SCAN+rVV10 and PBEsol at 570 eV, and in HSE06 and DD-PBE0 at 510 eV. (The cutoffs are smooth, and the program's warnings quote their upper ends, 10% higher.) Another method may prefer another site, spin or path than r²SCAN's. DD-PBE0 is PBE0 with 1/ε∞ of exact exchange, here 0.44. A full shell with a wide gap was tested for a magnetic state only in r²SCAN. There is no spin–orbit coupling, and no thermal or zero-point term. A cell's highest filled and lowest empty Kohn–Sham levels are given where they lie at the guest, shifted for its images, which can put them outside the gap.", "cells": "The film is modelled by 6 periodic cells, with no surface, which were chosen from 8 for a low energy, a wide gap and few dangling bonds. First the learned potential PET-MAD-S 1.6 quenched them from the melt at a median rate of about 70 K/ps, with springs to keep hot anions from pairing. r²SCAN, in an earlier build of our DFT code, then aged each by keeping whichever of over 100 local disturbances lowered it, and r²SCAN+rVV10 relaxed it to zero stress. This record uses 2 of them.", "check_against_measurements": "This film and charge haven't been checked. In the method's main check, which it missed, singly charged ions' barriers in SiO₂ and As₂Se₃ were about a quarter too low. Six looser comparisons were from 56% too low to 31% too high, and four disputed or doubtful measurements were missed by factors of 2 to 9.", "known_errors": "Cells' barriers scatter by a median 21% of their mean. A missed chain leaves a barrier too high, and a missed site too low. Searched twice as hard from another seed, 11 barriers under 2.8 eV moved by a mean of 7% (37% at worst). Higher ones are usually too high: 11 moved by a mean of 12% (39% at worst), mostly downwards. The RPA, at r²SCAN's structures, differed from 113 full shells' barriers by a mean of 4%, and VASP's r²SCAN from 14 barriers by 1%. In cells four times as large, 9 barriers at charge +1 moved by a mean of 1.4%, and 3 other saddles weren't found again. Real films have rarer and deeper traps, and other defects, than a few small cells do.", "film_alone": {"atoms_in_a_cell": {"Na": 24, "O": 60, "Si": 24}, "density_g_per_cm3": 2.49, "r²SCAN_permittivity_at_Γ_as_a_median_of_three_cells": {"static": 5.92, "optical": 2.27}, "gap_at_Γ_eV": {"r²SCAN": 4.28, "r²SCAN+rVV10": 4.16, "PBEsol": 3.69, "HSE06": 5.36, "DD-PBE0": 8.0}}, "definitions": "A cell's barrier is the highest top on the lowest chain of hops found that takes the guest from its lowest site to a site at least 10 Å away, and counts from the lowest site. The search, in r²SCAN, pulled the guest from the low sites in many directions, ran elastic bands between some of them, converged the saddles that mattered, and relaxed to both sides of each. The other methods were run only at the first site and r²SCAN's one or two highest tops, so they can miss their own highest. It's that atom's own barrier, with no field and no other defect. The charge is the whole cell's, and the barrier has no correction for its images. The film's strain energy is that of its atoms as they stand, with the guest taken away, over the untouched film. Its lasting change compares the last site with the first, each emptied and relaxed. Two of the film's atoms count as bonded up to 0.33 Å over their covalent radii's sum, unless both are Si, Ge, B or P and they share two or more N, O or C neighbours. A bond is listed as broken or made only if their distance also changes by over 0.5 Å, and a metal's contacts with metals, Si or Ge aren't listed.", "this_charge's_mean_energy_over_the_stablest_at_mid-gap_eV": {"r²SCAN": 0.0, "HSE06": 0.32}, "mean_barrier_eV": {"r²SCAN": 3.52, "r²SCAN+rVV10": 3.49, "PBEsol": 3.73, "HSE06": 3.54, "DD-PBE0": 3.4}, "methods_spread_percent_of_r²SCAN's": 9, "methods_agree_on_the_cells'_order": true, "rates": {"about": "log₁₀ of the rate a second of such a move, from each method's mean barrier, with an assumed prefactor of 10¹³ a second, no field, and the film and the charge unchanged. An error of 0.2 eV is 1.5 powers of ten at 400 °C.", "100 °C": {"r²SCAN": -34.5, "r²SCAN+rVV10": -34.1, "PBEsol": -37.4, "HSE06": -34.8, "DD-PBE0": -32.9, "r²SCAN's_slowest_and_fastest_cells": [-40.1, -29.0]}, "400 °C": {"r²SCAN": -13.4, "r²SCAN+rVV10": -13.1, "PBEsol": -14.9, "HSE06": -13.5, "DD-PBE0": -12.5, "r²SCAN's_slowest_and_fastest_cells": [-16.4, -10.3]}}, "by_cell": {"cell 1": {"search": "10 paths that a learned potential proposed, 1055 pulls (184 of them drawing together atoms of the film that had lost a bond) and 24 bands met 688 sites and 93 converged saddles, in 64,032 force calls, of which the last 3,174 gained little or nothing.", "barrier_eV": {"r²SCAN": 3.93, "r²SCAN+rVV10": 3.9, "PBEsol": 4.17, "HSE06": 3.9, "DD-PBE0": 3.71}, "r²SCAN": {"lowest_site": {"film's_bonds_changed": {"broken": {"Na–O": 14, "Si–O": 2}, "made": {"Na–O": 16, "Si–O": 1}}, "neighbours_Å": "O 1.78, O 2.05, O 2.13, O 2.20, Si 2.68", "guest's_Bader_charge_e": 2.16, "cell's_moment_μB": 1.0, "guest's_Hirshfeld_moment_μB": 0.79, "highest_filled_level": {"over_the_film's_valence_edge_eV": 1.73, "share_on_the_guest": 0.67}, "film's_strain_energy_eV": 9.8, "atoms_within_3.6_Å_of_the_guest_xyz": "O 0.24 0.88 -1.52; O 1.88 -0.08 0.82; O -0.38 1.09 1.79; O -2.09 -0.26 -0.65; Si 0.79 -2.50 -0.58; O -1.83 -1.98 1.33; Si -2.83 -1.40 0.18; Na 2.64 1.70 -0.61; Na -2.20 2.13 -0.99; Si 3.02 -1.11 0.19; O 2.29 -2.66 0.10; Si 0.36 1.99 2.88; Na 2.06 0.11 -2.87"}, "highest_top": {"distance_from_the_lowest_site_Å": 1.2, "film's_bonds_changed_since_then": {"broken": {"Na–O": 23, "Si–O": 1}, "made": {"Na–O": 20, "Si–O": 2}}, "neighbours_Å": "O 2.10, O 2.12, O 2.13, O 2.35, Na 3.14", "guest's_Bader_charge_e": 1.48, "cell's_moment_μB": 3.0, "guest's_Hirshfeld_moment_μB": 2.29, "highest_filled_level": {"over_the_film's_valence_edge_eV": 2.44, "share_on_the_guest": 0.73}, "film's_strain_energy_eV": 7.21, "atoms_within_3.6_Å_of_the_guest_xyz": "O 0.55 0.81 1.85; O 1.00 -0.98 -1.60; O -1.54 -1.08 -1.00; O -2.03 1.12 0.39; O 2.81 -0.23 0.71; O -1.26 -2.35 1.23; Si -2.34 -1.90 0.12; Na -1.25 2.40 -1.46; Na 2.61 1.44 -0.98; Na -1.20 2.38 2.00; Si -3.05 0.49 1.46; Si 2.40 -1.69 -1.83; Si 1.57 1.87 2.47; O -0.28 3.53 0.19; Na 0.79 -1.38 3.18; Na -0.54 -2.78 -2.20"}, "hops": [{"top_eV": 3.93, "neighbours_at_the_top_Å": "O 2.10, O 2.12, O 2.13, O 2.35, Na 3.14", "next_site_eV": 2.17, "neighbours_there_Å": "O 2.06, O 2.10, O 2.12, O 2.13, O 2.24", "guest_moves_Å": 0.9, "film's_largest_move_Å": 3.3, "lesser_sites_passed": 8}, {"top_eV": 3.68, "neighbours_at_the_top_Å": "O 2.08, O 2.09, O 2.19, O 2.19, O 2.24, Na 3.45", "next_site_eV": 2.1, "neighbours_there_Å": "O 1.88, O 2.09, O 2.13, O 2.19, O 2.54, Si 2.68", "guest_moves_Å": 0.3, "film's_largest_move_Å": 1.6}, {"top_eV": 3.64, "neighbours_at_the_top_Å": "O 1.94, O 2.08, O 2.13, O 2.15, O 2.60, Si 2.69", "next_site_eV": 0.61, "neighbours_there_Å": "O 1.77, O 2.12, O 2.13, O 2.32, Si 2.65", "guest_moves_Å": 3.0, "film's_largest_move_Å": 3.3, "lesser_sites_passed": 4}, {"top_eV": 3.85, "top_is": "the highest point of a pull or a band, as no saddle converged", "neighbours_at_the_top_Å": "O 2.04, O 2.14, O 2.21, O 2.36, Na 3.18", "next_site_eV": 1.62, "neighbours_there_Å": "O 2.01, O 2.08, O 2.08, O 2.19", "guest_moves_Å": 1.6, "film's_largest_move_Å": 4.5, "lesser_sites_passed": 5}, {"top_eV": 3.64, "neighbours_at_the_top_Å": "O 1.99, O 2.03, O 2.08, O 2.25, O 2.36, Si 2.41", "next_site_eV": 1.65, "neighbours_there_Å": "O 2.07, O 2.18, O 2.22, O 2.24, O 2.34, Na 3.65", "guest_moves_Å": 3.5, "film's_largest_move_Å": 2.7, "lesser_sites_passed": 15}, {"top_eV": 3.86, "neighbours_at_the_top_Å": "O 2.01, O 2.02, O 2.44, O 2.47", "next_site_eV": 2.82, "neighbours_there_Å": "O 2.00, O 2.04, O 2.27, O 2.28, O 2.43", "guest_moves_Å": 4.6, "film's_largest_move_Å": 4.6, "lesser_sites_passed": 8}], "film's_bonds_changed_at_the_end": {"broken": {"Na–O": 36, "Si–O": 2}, "made": {"Na–O": 37, "Si–O": 3}}, "lasting_change_in_the_film_eV": 0.6}}, "cell 2": {"search": "433 pulls (59 of them drawing together atoms of the film that had lost a bond) and 14 bands met 338 sites and 36 converged saddles, in 27,847 force calls, of which the last 8,120 gained little or nothing.", "barrier_eV": {"r²SCAN": 3.11, "r²SCAN+rVV10": 3.08, "PBEsol": 3.3, "HSE06": 3.17, "DD-PBE0": 3.08}, "r²SCAN": {"lowest_site": {"film's_bonds_changed": {"broken": {"Na–O": 28, "Si–O": 2}, "made": {"Na–O": 29, "Si–O": 1}}, "neighbours_Å": "O 1.89, O 1.99, O 2.09, O 2.26, O 2.39, Si 2.83", "guest's_Bader_charge_e": 2.32, "cell's_moment_μB": 1.0, "guest's_Hirshfeld_moment_μB": 0.83, "highest_filled_level": {"over_the_film's_valence_edge_eV": 0.68, "share_on_the_guest": 0.69}, "lowest_empty_level": {"over_the_film's_valence_edge_eV": 2.19, "share_on_the_guest": 0.66}, "film's_strain_energy_eV": 10.01, "atoms_within_3.6_Å_of_the_guest_xyz": "O -1.37 -0.19 -1.28; O 1.61 0.34 1.12; O -0.95 -0.65 1.74; O 1.45 0.67 -1.60; O 0.58 -2.30 -0.28; Si -0.71 2.57 0.95; Na 2.64 -1.19 -0.97; Na 2.25 2.28 -0.02; Na -2.94 0.59 1.32; Si 2.01 0.34 2.69; Si -2.68 0.44 -2.01; Si -0.52 -1.08 3.24"}, "highest_top": {"distance_from_the_lowest_site_Å": 3.4, "film's_bonds_changed_since_then": {"broken": {"Na–O": 22, "Si–O": 1}, "made": {"Na–O": 20, "Si–O": 1}}, "neighbours_Å": "O 1.98, O 2.03, O 2.17, O 2.25, O 2.67, O 2.72", "guest's_Bader_charge_e": 2.08, "cell's_moment_μB": 1.0, "guest's_Hirshfeld_moment_μB": 1.62, "highest_filled_level": {"over_the_film's_valence_edge_eV": 1.77, "share_on_the_guest": 0.69}, "film's_strain_energy_eV": 10.85, "atoms_within_3.6_Å_of_the_guest_xyz": "O -1.85 -0.38 0.57; O 0.24 1.58 1.25; O -0.56 1.27 -1.66; O 1.92 -0.35 -1.11; O -0.29 -2.34 -1.27; O 0.13 -1.08 2.49; Na 2.00 -2.50 0.18; Si 1.28 1.61 2.50; Na -1.97 1.20 2.32; O 2.26 0.30 2.66; Si 2.29 -1.08 -2.47; Si -3.31 -1.04 0.70; Na -1.16 3.37 0.27"}, "hops": [{"top_eV": 2.61, "neighbours_at_the_top_Å": "O 1.86, O 1.94, O 2.02, O 2.28, Si 2.87", "next_site_eV": 1.28, "neighbours_there_Å": "O 1.88, O 1.95, O 1.98, O 2.27, Si 2.85", "guest_moves_Å": 0.7, "film's_largest_move_Å": 3.2, "lesser_sites_passed": 2}, {"top_eV": 3.11, "neighbours_at_the_top_Å": "O 1.98, O 2.03, O 2.17, O 2.25, O 2.67, O 2.72", "next_site_eV": 0.4, "neighbours_there_Å": "O 1.97, O 2.00, O 2.02, O 2.06, O 2.22, O 2.46", "guest_moves_Å": 2.8, "film's_largest_move_Å": 3.2, "lesser_sites_passed": 2}, {"top_eV": 2.9, "neighbours_at_the_top_Å": "O 1.94, O 1.96, O 2.02, O 2.76, O 2.89", "next_site_eV": 1.16, "neighbours_there_Å": "O 2.07, O 2.19, O 2.19, O 2.27, O 2.34", "guest_moves_Å": 2.5, "film's_largest_move_Å": 3.5, "lesser_sites_passed": 4}, {"top_eV": 2.44, "neighbours_at_the_top_Å": "O 2.15, O 2.19, O 2.23, O 2.25, O 2.41", "next_site_eV": 1.56, "neighbours_there_Å": "O 2.17, O 2.21, O 2.26, O 2.28, O 2.32", "guest_moves_Å": 0.1, "film's_largest_move_Å": 2.0}, {"top_eV": 2.82, "neighbours_at_the_top_Å": "O 2.10, O 2.23, O 2.30, O 2.34, O 2.40, O 2.86", "next_site_eV": 0.98, "neighbours_there_Å": "O 1.96, O 2.04, O 2.14, O 2.23, Na 3.39", "guest_moves_Å": 3.3, "film's_largest_move_Å": 3.2, "lesser_sites_passed": 5}, {"top_eV": 2.37, "top_is": "the highest point of a pull or a band, as no saddle converged", "neighbours_at_the_top_Å": "O 2.05, O 2.07, O 2.16, O 2.69, O 2.78, Na 3.15", "next_site_eV": 2.17, "neighbours_there_Å": "O 2.02, O 2.02, O 2.04", "guest_moves_Å": 1.9, "film's_largest_move_Å": 1.9, "lesser_sites_passed": 2}], "film's_bonds_changed_at_the_end": {"broken": {"Na–O": 35, "Si–O": 2}, "made": {"Na–O": 38, "Si–O": 3}}, "lasting_change_in_the_film_eV": -0.34}}}, "doubts": ["Some of these results are doubtful; see the notes after them."], "notes_on_the_results": {"doubts": ["At the highest top in cell 1, the state in r²SCAN, r²SCAN+rVV10, PBEsol, HSE06 and DD-PBE0 has a moment of about 3 μB, but the structure was found with 1.", "At the highest top in cell 2, in r²SCAN, r²SCAN+rVV10, PBEsol, HSE06 and DD-PBE0, much of the spin lies in the film, away from the guest.", "In the single step over the highest top in cell 2, one of the film's atoms moves 3.0 Å, and the guest only 0.4 Å. That may be what frees the guest, or a lower chain may avoid it."]}, "run_times": ["further relaxations at one charge, in r²SCAN at the searches' cutoff, in our DFT code, 2 runs (109 atoms): 156 to 199 s each on one H100.", "a stretch of the search for hops, in r²SCAN at the searches' cutoff, in our DFT code, 8 runs (109 atoms): 691 to 4,245 s each on one H100.", "searches for saddles and their ends with a learned potential, and not DFT, 4 runs (109 atoms): 817 to 1,073 s each on one shared H100.", "saddles from proposed paths, in r²SCAN at the searches' cutoff, in our DFT code (109 atoms): 707 s on one H100.", "single points in r²SCAN, with the search for lower states, in our DFT code, 8 runs (108 to 109 atoms): 122 to 984 s each on 8 vCPUs (AMD EPYC 9755).", "single points in r²SCAN, then r²SCAN+rVV10, then PBEsol, with the search for lower states, in our DFT code, 5 runs (109 atoms): 255 to 436 s each on 8 vCPUs (AMD EPYC 9755).", "single points in HSE06, then DD-PBE0, with the search for lower states, in our DFT code, 5 runs (109 atoms): 35 to 56 s each on one H100.", "relaxations of the film with the guest taken out, in r²SCAN at the searches' cutoff, in our DFT code, 2 runs (108 atoms): 803 to 1,002 s each on 4 vCPUs (AMD EPYC 9755)."]}